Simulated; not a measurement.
{"formula": "CuGaSeS", "space_group": "I2_12_12_1", "property": "phonon spectrum", "method": {"name": "harmonic phonons by finite displacements in r²SCAN", "program": "The DFT code for the forces and phonopy 4.13 for the interpolation, with our own scripts for the force constants and sums", "known_error": "In our tests of r²SCAN on insulators without moments, the highest optical frequency at Γ, without any longitudinal shift, was typically 1.3% from the measured one (91 crystals) and the entropy at 298 K 1.2% (62), with nine in ten within about 6 and 4%, but one soft polar mode was 30% too low."}, "notes": ["The force constants are from frozen waves at 5 distinct wavevectors, on a superlattice that is at least 10 Å across.", "The LO–TO splitting is from Born charges and ε∞ found by perturbation theory with r²SCAN.", "The optical frequencies at Γ are without the shift of the longitudinal modes.", "The sums over the modes are given whether or not the crystal survives to each temperature, and leave out anharmonicity and thermal expansion.", "An instability between the calculated wavevectors could be missed, as could a weak one to a uniform strain.", "The Debye temperature is that of a Debye spectrum with the same mean frequency, and can lie far from the usual one, which rests on the sound waves.", "The dispersion's lines are in the reciprocal axes of the conventional cell, and run from Γ up to the wave that doubles the primitive cell. A point with * is interpolated, which is least sure for the lowest branches, and can make a real mode imaginary. At ζ = 0 the longitudinal modes have their shift for that direction.", "Wavevectors q are in the reciprocal axes of the conventional cell.", "The remaining notes are on the crystal's structure and ground state.", "r²SCAN puts Cu's and Ag's filled d levels too high, so such a compound's gap is typically 0.6 to 1.1 eV too narrow, and can close."], "values": {"has_imaginary_modes": false, "highest_frequency_cm-1": 354, "optical_frequencies_at_gamma_cm-1": [68, 80, 91, 98, 103, 114, 148, 170, 177, 185, 187, 226, 228, 250, 251, 271, 281, 317, 323, 329, 334], "highest_longitudinal_frequency_at_gamma_cm-1": 354, "frequencies_at_zone_boundary_cm-1": {"q = (1/2, 1/2, 0)": [58, 60, 63, 66, 70, 76, 96, 99, 141, 149, 157, 172, 186, 187, 226, 230, 252, 255, 278, 283, 319, 323, 332, 338], "q = (0, 0, 1)": [58, 67, 73, 78, 78, 79, 87, 91, 126, 136, 150, 180, 182, 192, 214, 246, 251, 263, 270, 288, 320, 325, 329, 350], "q = (1/2, 0, 1/2)": [63, 66, 71, 80, 89, 90, 106, 106, 131, 134, 161, 164, 180, 190, 213, 230, 249, 258, 281, 287, 312, 317, 343, 346], "q = (0, 1/2, 1/2)": [64, 65, 77, 78, 82, 95, 101, 106, 130, 138, 156, 164, 188, 188, 218, 228, 253, 260, 264, 295, 311, 325, 341, 342]}, "dispersion_cm-1": {"(ζ, 0, 0)": {"ζ = 0": [0, 0, 0, 68, 80, 91, 98, 103, 114, 149, 170, 177, 185, 187, 226, 228, 250, 260, 276, 281, 317, 323, 334, 349], "ζ = 1/4*": [39, 47, 64, 71, 81, 87, 97, 103, 114, 149, 165, 173, 181, 190, 221, 229, 248, 261, 279, 281, 314, 321, 338, 349], "ζ = 1/2*": [64, 69, 71, 72, 89, 99, 103, 103, 122, 147, 150, 171, 180, 190, 213, 230, 249, 259, 279, 287, 310, 318, 342, 347], "ζ = 3/4*": [64, 69, 72, 76, 89, 92, 93, 94, 131, 138, 148, 177, 182, 190, 212, 239, 251, 259, 275, 290, 313, 322, 338, 346], "ζ = 1": [58, 67, 73, 78, 78, 79, 87, 91, 126, 136, 150, 180, 182, 192, 214, 246, 251, 263, 270, 288, 320, 325, 329, 350]}, "(0, ζ, 0)": {"ζ = 0": [0, 0, 0, 68, 79, 91, 98, 103, 114, 148, 170, 177, 187, 188, 226, 228, 251, 262, 271, 281, 323, 329, 332, 334], "ζ = 1/4*": [41, 46, 63, 74, 80, 90, 97, 103, 110, 148, 168, 171, 187, 188, 223, 226, 251, 262, 267, 289, 318, 324, 336, 338], "ζ = 1/2*": [65, 69, 71, 75, 92, 94, 97, 102, 125, 145, 156, 165, 187, 189, 216, 230, 251, 263, 263, 295, 311, 325, 340, 342], "ζ = 3/4*": [62, 70, 76, 80, 82, 87, 88, 95, 135, 138, 150, 172, 184, 191, 214, 242, 248, 264, 266, 291, 310, 330, 337, 345], "ζ = 1": [58, 67, 73, 78, 78, 79, 87, 91, 126, 136, 150, 180, 182, 192, 214, 246, 251, 263, 270, 288, 320, 325, 329, 350]}, "(0, 0, ζ)": {"ζ = 0": [0, 0, 0, 68, 79, 91, 98, 103, 114, 148, 170, 177, 185, 191, 226, 239, 250, 251, 271, 285, 317, 323, 329, 354], "ζ = 1/4*": [20, 20, 36, 68, 80, 90, 97, 101, 111, 148, 172, 174, 185, 191, 223, 241, 249, 254, 271, 285, 318, 323, 329, 353], "ζ = 1/2*": [39, 40, 69, 69, 79, 88, 94, 95, 104, 149, 166, 176, 184, 191, 218, 246, 248, 258, 270, 286, 321, 322, 329, 352], "ζ = 3/4*": [54, 57, 71, 77, 80, 87, 89, 96, 105, 150, 152, 179, 183, 192, 215, 247, 250, 262, 270, 287, 320, 324, 329, 351], "ζ = 1": [58, 67, 73, 78, 78, 79, 87, 91, 126, 136, 150, 180, 182, 192, 214, 246, 251, 263, 270, 288, 320, 325, 329, 350]}}, "density_of_states": {"bin_width_cm-1": 20, "percent_of_modes": [0, 1, 4, 13, 13, 5, 2, 7, 6, 8, 3, 5, 8, 5, 4, 5, 7, 4]}, "mean_frequency_cm-1": 185, "mean_frequency_by_element_cm-1": {"Cu": 118, "Ga": 177, "Se": 168, "S": 276}, "debye_temperature_of_the_mean_frequency_K": 355, "widest_gap_cm-1": 19, "branch_groups": [{"branches": 14, "range_cm-1": [0, 192], "kinetic_energy_percent": {"Cu": 41, "Se": 28, "Ga": 25}}, {"branches": 6, "range_cm-1": [211, 295], "kinetic_energy_percent": {"Se": 35, "S": 32, "Ga": 29}}, {"branches": 4, "range_cm-1": [309, 354], "kinetic_energy_percent": {"S": 80, "Ga": 19}}], "zero_point_energy_meV_per_atom": 34.4, "vibrational_free_energy_meV_per_atom": {"50 K": 34, "100 K": 30, "200 K": 11, "298 K": -18, "600 K": -149, "1000 K": -382}, "vibrational_entropy_J_per_K_mol_atoms": {"50 K": 3.8, "100 K": 11.3, "200 K": 23.9, "298 K": 32.7, "600 K": 49.4, "1000 K": 62.0}, "isochoric_heat_capacity_J_per_K_mol_atoms": {"50 K": 7.2, "100 K": 14.6, "200 K": 21.1, "298 K": 23.0, "600 K": 24.4, "1000 K": 24.8}, "isochoric_specific_heat_at_298_K_J_per_g_K": 0.377, "mean_on_site_force_constant_N_per_m": {"Cu": 64, "Ga": 161, "Se": 155, "S": 157}, "rms_displacement_along_one_axis_at_298_K_Å": {"Cu": 0.122, "Ga": 0.094, "Se": 0.091, "S": 0.092}, "rms_displacement_along_one_axis_at_0_K_Å": {"Cu": 0.052, "Ga": 0.043, "Se": 0.041, "S": 0.049}, "rms_displacement_by_axis_at_298_K_Å": {"Cu": {"a": 0.125, "b": 0.119, "c": 0.122}, "Ga": {"a": 0.094, "b": 0.096, "c": 0.093}, "Se": {"a": 0.089, "b": 0.094, "c": 0.091}, "S": {"a": 0.091, "b": 0.091, "c": 0.093}}}, "structure": {"cell": {"a": 5.437, "b": 5.477, "c": 10.821}, "sites": [["Cu", "4c", 0, 0.25, 0.1101], ["Ga", "4c", 0, 0.25, 0.6216], ["Se", "4a", 0.7593, 0, 0.25], ["S", "4b", 0.25, 0.9949, 0]], "relaxed_in": "r²SCAN", "starting_structure": "a calculated one from the Materials Project"}, "ground_state": {"method": "r²SCAN", "program": "dft", "energy_above_hull_meV_per_atom": 8, "magnetic_order": "none"}, "notes_on_the_results": {"notes": ["The zone's boundary is listed only where a wave doubles the cell. The softest mode there has 42% of its kinetic energy on Se, 42% on Cu and 15% on Ga. Cu moves furthest."]}, "run_times": {"this_property": ["r²SCAN single point (8 atoms, 384 k-points): 31 s on 4 vCPUs (AMD EPYC).", "r²SCAN single point, 58 runs: from 15 s (8 atoms, 384 k-points) to 2.2 min (16 atoms, 192 k-points) on 16 vCPUs, summing to 38 min.", "r²SCAN DFPT permittivity and Born charges with their ground state (8 atoms, 128 k-points, 10×10×10 k-mesh for the density and further k-points of its own for the field's response): 82 s on 16 vCPUs (AMD EPYC).", "phonopy, phonon spectrum and thermal properties from given force constants (8 atoms): 3 s on 4 vCPUs (AMD EPYC).", "phonopy, phonon density of states from given force constants (8 atoms): 3 s on 4 vCPUs (AMD EPYC).", "phonopy, phonon dispersion from given force constants (8 atoms): 2 s on 4 vCPUs (AMD EPYC).", "Together these used 11 vCPU-hours."]}}